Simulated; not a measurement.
{"formula": "SrPdP2O7", "space_group": "Imma", "property": "band gap", "method": {"name": "HSE06, without phonons or spin–orbit coupling, but for the values that name the coupling", "program": "dft", "known_error": "We have no test on such crystals, and in our tests on nine compounds of Pd, Pt or Ir without moments, none an oxide, fluoride or chloride, HSE06 missed the measured gap by 0.3 eV on average, either way."}, "notes": ["If this gap lies between the filled and the empty d levels of Pd, excitations within that shell can absorb light far below it.", "Coordinates of k are in the reciprocal axes of the conventional cell."], "structure": {"cell": {"a": 5.973, "b": 13.434, "c": 7.449}, "sites": [["Sr", "4a", 0, 0, 0], ["Pd", "4c", 0.25, 0.25, 0.25], ["P", "8h", 0, 0.1437, 0.553], ["O", "4e", 0, 0.25, 0.6533], ["O", "8h", 0, 0.0629, 0.6891], ["O", "16j", 0.2147, 0.1416, 0.4372]], "relaxed_in": "r²SCAN", "starting_structure": "a calculated one from the Alexandria database"}, "values": {"band_gap_eV": 2.54, "gap_type": "direct", "valence_top_at": "zone-boundary point k = (0, 0.5, 0.5)", "conduction_bottom_at": "zone-boundary point k = (0, 0.5, 0.5)", "least_direct_gap_eV": 2.54, "band_gap_with_spin_orbit_eV": 2.54}, "ground_state": {"method": "r²SCAN", "program": "dft", "energy_above_hull_meV_per_atom": 0, "band_gap_eV": 0.93, "magnetic_order": "none"}, "notes_on_the_results": {"notes": ["The valence bands are as high at the zone-boundary point k = (0, 1, 0), to within 0.01 eV.", "Spin–orbit coupling doesn't change the gap in r²SCAN on this structure, and so is taken not to change HSE06's."]}, "run_times": {"this_property": ["HSE06 single point with band energies (22 atoms, 48 k-points, bands at 2 k-points): 38 s on 16 vCPUs (AMD EPYC).", "r²SCAN+SOC single point with band energies (22 atoms, 48 k-points, with a search for the band edges over many further k-points): 27 s on 16 vCPUs (AMD EPYC).", "Together these used 17 vCPU-minutes.", "Of these, the runs added for a study of the band edges with spin–orbit coupling (methods run: r²SCAN+SOC) used 7.2 vCPU-minutes.", "A calculation may also rest on runs that weren't added for it."]}}